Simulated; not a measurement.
{"formula": "MoI2", "space_group": "Cmce", "property": "relaxed structure and ground state", "method": {"name": "PBE+U (U = 4.38 eV on Mo)", "program": "dft", "in_general": "The crystal is relaxed with density functional theory in a plane-wave PAW code, using PBE+U, with spin. That is PBE, a GGA functional, with Dudarev's U of 2.4 eV on V, 2.8 eV on Cr, 3.9 eV on Mn, 3.5 eV on Fe, 3.32 eV on Co, 6.2 eV on Ni, 4.38 eV on Mo and 6.2 eV on W. DFT starts from a learned potential's guess (PET-MAD or PET-OMat) where that lies near the starting structure, and from the starting structure too where the guess goes far. A few collinear magnetic orders are tried wherever a moment survives, and the relaxation keeps the starting symmetry unless such an order, or an order of the orbitals, lowers it. All this is at 0 K, for perfectly ordered crystals, without zero-point energy, spin–orbit coupling or long-range dispersion forces. Each U acts on the metal's d orbitals, made orthogonal to its neighbours' orbitals. The values are those that Wang et al. use (2021, Sci. Rep. 11, 15496), but we refitted V's, Cr's and Fe's to measured enthalpies, since theirs act on other orbitals and are too strong on these. With a U the d electrons can settle in several states. So where a magnetic ion's electrons have a choice of orbitals, or a magnet has little or no gap, the DFT code searches for the lowest state within the cell. Where its orbitals have less symmetry than the crystal, the atoms are free to follow.", "caveats": ["Spin–orbit coupling, which is left out, may narrow this gap. In our tests on 207 iodides, pooled over methods from PBE and r²SCAN to hybrids and G₀W₀, it took 0.2 eV off the gap in the median, and up to 0.5.", "The reference energies of O₂, F₂, Cl₂ and each metal with a U, and most values of U, were fitted to measured formation enthalpies, which may have included this crystal's."]}, "caution": "Some of these results are doubtful; see the notes after them.", "structure": {"cell": {"a": 18.528, "b": 12.986, "c": 14.437}, "sites": [["Mo", "8d", 0.1335, 0, 0], ["Mo", "8f", 0, 0.0814, 0.1563], ["Mo", "8f", 0, 0.1694, 0.9397], ["I", "8d", 0.288, 0, 0], ["I", "8f", 0, 0.1285, 0.3587], ["I", "16g", 0.1076, 0.0807, 0.8169], ["I", "16g", 0.111, 0.207, 0.0742]], "relaxed_in": "PBE+U (U = 4.38 eV on Mo)", "starting_structure": "a measured one from the Crystallography Open Database", "before_relaxation": {"space_group": "Cmce", "cell": {"a": 15.803, "b": 12.562, "c": 12.562}, "sites": [["Mo", "8d", 0.1193, 0, 0], ["Mo", "8f", 0, 0.0654, 0.1356], ["Mo", "8f", 0, 0.1357, 0.9347], ["I", "8d", 0.2968, 0, 0], ["I", "8f", 0, 0.1505, 0.3492], ["I", "16g", 0.1233, 0.0736, 0.7915], ["I", "16g", 0.1237, 0.2086, 0.0733]]}}, "values": {"volume_Å3_per_atom": 48.25, "density_g_per_cm3": 4.01, "formation_energy_eV_per_atom": -0.117, "band_gap_eV": 0.88, "least_direct_gap_eV": 0.9, "magnetic_order": "ferrimagnetic", "net_spin_moment_μB_per_formula_unit": 0.67, "largest_atomic_spin_moment_μB": 3.08}, "measured": ["The calculation began from the structure of COD 1529547 (Zhurnal Neorganicheskoi Khimii 26, 1964, 1981)."], "notes_on_the_results": {"notes": ["Relaxed MoI₂: space group Cmce, 36 atoms in the primitive cell, 48.25 Å³ per atom, 4.01 g/cm³", "Neighbours: Mo1 has 5 I (1 at 2.86, 2 at 2.88 and 2 at 2.92 Å) [MoI₅ square pyramid]. Mo2 has 5 I (2 at 2.88, 2 at 2.92 and 1 at 2.99 Å) and 1 Mo at 3.33 Å. Mo3 has 5 I (3 at 2.87 and 2 at 2.91 Å) and 3 Mo (1 at 3.33 and 2 at 3.42 Å). I1 has 1 Mo at 2.86 Å. I2 has 2 Mo at 2.87 and 2.99 Å (126° apart). I3 and I4 have 3 Mo at 2.87 to 2.92 Å.", "The strongest bonds, judged by their lengths, form layers, and the shortest contact between those is I–I at 4.37 Å.", "DFT ends in this structure both from the starting structure and from a learned potential's guess.", "Formation energy: −0.117 eV per atom, from Mo's fitted energy and solid I₂ (space group Cmce).", "Magnetism: undecided, since the states that were compared may fill their orbitals differently. The results here are for the one that ends lowest, which is ferrimagnetic, with a net moment of 0.67 μB per formula unit (μ₀M = 0.054 T). Spins are parallel out to 3.33 Å, and opposed in all of the Mo1–Mo3 pairs at 3.42 Å and in all of the Mo1–Mo2 pairs at 3.51 Å. The moments within atomic spheres, whose radii are about 0.4 of each atom's shortest bond and so grow with it, are Mo1 −2.97, Mo2 3.08, Mo3 1.64, I1 −0.04 μB.", "This is the lowest state found from 46 collinear starts. On the structure relaxed from parallel spins, rougher runs with fewer k-points give the states these energies in meV per Mo, by the share of pairs that are opposed: all of Mo1–Mo2 at 3.53 Å and none of Mo2–Mo2 at 7.37 Å (3.0 μB on only 2/3 of the Mo), 0; all of Mo1–Mo2 at 3.53 Å and half of Mo2–Mo2 at 7.37 Å (3.0 μB on only 2/3 of the Mo), +1.1; 3/4 of Mo1–Mo2 at 3.53 Å and none of Mo2–Mo2 at 7.37 Å (3.1 μB on only 2/3 of the Mo), +49; all of Mo2–Mo3 at 3.45 Å, none of Mo1–Mo2 at 3.53 Å, all of Mo1–Mo3 at 3.59 Å and all of Mo2–Mo2 at 7.37 Å (0.2 to 3.1 μB on only 5/6 of the Mo), +254. The order that ends lowest has none of Mo2–Mo3 at 3.45 Å, all of Mo1–Mo2 at 3.53 Å, all of Mo1–Mo3 at 3.59 Å and none of Mo2–Mo2 at 7.37 Å opposed. Some spins of a parallel start turned over by themselves, so there is no relaxed parallel state to compare with. The list leaves out further states, from +53 up. In the list, the state at +254 is a metal.", "Occupations of the d shells' natural orbitals, out of 1 for each spin, with U = 4.38 eV on Mo: Mo1, majority 0.99, 0.98 × 2, 0.91, 0.39 and minority 0.22, 0.20, 0.08 × 2, 0.06; Mo2, majority 0.99 × 2, 0.98, 0.92, 0.44 and minority 0.22, 0.16, 0.08, 0.07, 0.04; Mo3, majority 0.99, 0.98, 0.97, 0.33, 0.27 and minority 0.95, 0.24, 0.18, 0.08, 0.05.", "These electrons may settle in several states, and this is the lowest that a search found in this cell. A second search, in the final magnetic order, lowered the energy by 4 meV per atom, so the magnetic orders were ranked with other orbitals, and the ranking is in doubt.", "Band gap (PBE+U): 0.88 eV, indirect, from a point near k = (0, 0.5, 0) to the zone-boundary point k = (1, 0, 0). At their nearest, the two edges' k-points lie 0.24 Å⁻¹ apart. Both edges belong to the minority spin. The least direct gap within one spin is 0.90 eV, at Γ. Spin–orbit coupling, which is left out, may narrow this gap. In our tests on 207 iodides, pooled over methods from PBE and r²SCAN to hybrids and G₀W₀, it took 0.2 eV off the gap in the median, and up to 0.5. Here k is in the reciprocal axes of the conventional cell."], "on_the_method": {"caveats": ["These electrons may settle in several states, and this is the lowest that a search found in this cell. A second search, in the final magnetic order, lowered the energy by 4 meV per atom, so the magnetic orders were ranked with other orbitals, and the ranking is in doubt.", "Its layers, chains or molecules are all but unbound in this functional, so its volume probably depends on where the relaxation stopped."]}}, "run_times": {"this_calculation": ["The learned potential PET-MAD, first guess at the structure, which DFT may not use (36 atoms): 13 s on 4 vCPUs (Intel Xeon).", "PBE+U single point, 7 runs (36 atoms, spin-polarised): from 64 s (16 k-points, light settings) to 18 min (8 k-points) on 16 vCPUs, summing to 44 min.", "PBE+U single point, 2 runs (36 atoms, 16 k-points, spin-polarised, light settings): 6.7 to 9.7 min each on 32 vCPUs (AMD EPYC).", "PBE+U search for the lowest filling of the orbitals, 3 runs (36 atoms, 4 k-points, spin-polarised, light settings): 6.6 to 40 min each on 4 vCPUs (Intel Xeon), summing to 65 min.", "PBE+U single point, 11 runs (36 atoms, spin-polarised): from 88 s (4 k-points, light settings) to 10 min (8 k-points, light settings) on 4 vCPUs (Intel Xeon), summing to 55 min.", "PBE+U single point, 38 runs (spin-polarised): from 18 s (36 atoms, 8 k-points, light settings) to 4.9 min (72 atoms, 8 k-points, light settings) on 16 vCPUs, summing to 68 min.", "PBE+U relaxation, 12 runs (36 atoms, spin-polarised): from 95 s (8 k-points, 9 steps) to 8.5 min (16 k-points, 9 steps) on 16 vCPUs, summing to 53 min.", "PBE+U relaxation (72 atoms, 16 k-points, spin-polarised, 8 steps): 11 min on 32 vCPUs (AMD EPYC).", "PBE+U single point with band energies, 2 runs (36 atoms, 32 k-points, spin-polarised): 1.8 min (bands at 15 k-points) and 1.9 min (bands at 39 k-points) on 16 vCPUs.", "Together these used 68 vCPU-hours."]}}